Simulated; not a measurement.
{"formula": "ErOs2", "space_group": "P6_3/mmc", "property": "surface energy and work function", "of": {"face": "(1 0 -1 0)", "termination": "Er2Os, with 2 Os at 0.75 Å beneath it as cut"}, "method": {"name": "r²SCAN on a slab", "program": "our DFT code", "known_error": "In our r²SCAN tests, work functions were 0.2 eV too low on average and up to 0.7 (37 faces of 16 crystals), and five elements' mean surface energies within 21% of measurement; compounds' are untested."}, "notes": ["The surface stress is rough: in our test on one face of a metal, it went from 0.8 to 1.9 N/m with the mesh and the thickness.", "The cut breaks 34.6 Er–Os (3.09 to 3.14 Å), 8.6 Er–Er (3.25 Å) and 8.6 Os–Os (2.55 Å) bonds per nm², for the two new faces together.", "The slab is bare and stoichiometric. A learned potential (PET-OMat) chose its cut and starting positions, from which r²SCAN relaxed it. A reconstruction may have been missed, and no other thickness was tried.", "The values leave out spin–orbit coupling.", "The remaining notes are on the crystal's structure and ground state.", "Er is calculated as trivalent, with its 4f electrons held in the core, so their moment and levels are left out. Its PAW file is pslibrary's, regenerated with an added f projector that was set by agreement with VASP.", "The ground state's values with spin–orbit coupling are our DFT code's without it, plus the changes that VASP finds in r²SCAN, since our DFT code can't add it with our PAW files that hold 4f electrons in the core."], "structure": {"cell": {"a": 5.255, "c": 8.803}, "sites": [["Er", "4f", "1/3", "2/3", 0.0657], ["Os", "2a", 0, 0, 0], ["Os", "6h", 0.8281, 0.6562, 0.25]], "relaxed_in": "r²SCAN", "starting_structure": "a calculated one from the Materials Project", "slab": {"atoms": 36, "thickness_A": 13.7, "surface_cell": {"a": 5.25, "b": 8.8, "gamma": 90.0}}}, "values": {"surface_energy_J_per_m2": 2.39, "work_function_eV": 3.27, "tensile_surface_stress_averaged_over_directions_N_per_m": 3.4, "outer_atoms_move_out_from_slab_middle_A": {"Er": 0.09, "Os": -0.11}}, "ground_state": {"method": "r²SCAN", "program": "our DFT code", "energy_above_hull_meV_per_atom": 0, "magnetic_order_without_4f_moments": "none"}, "run_times": {"this_property": ["The learned potential PET-OMat, first guess at the structure, which DFT may not use (12 atoms): 9 s on 4 vCPUs (AMD EPYC).", "The learned potential PET-OMat, screening and relaxations of candidate slabs, 4 runs (at most 112 atoms): from 42 s (1 face) to 3.1 min (12 faces) on 16 vCPUs (AMD EPYC), summing to 6.7 min.", "Our DFT code, r²SCAN relaxation in a fixed cell, 5 runs (cell with vacuum): from 17 s (24 atoms, 49 k-points, 6 steps) to 4.3 min (72 atoms, 16 k-points, 6 steps) on 16 vCPUs, summing to 7.8 min.", "Our DFT code, r²SCAN single point, 9 runs: from 33 s (36 atoms, 77 k-points, cell with vacuum) to 7.8 min (36 atoms, 66 k-points, cell with vacuum) on 16 vCPUs, summing to 20 min.", "Our DFT code, r²SCAN single point (12 atoms, 968 k-points): 32 s on 4 vCPUs (Intel Xeon).", "Together these used 9.3 vCPU-hours.", "These runs were for 5 cuts of its faces together."]}}